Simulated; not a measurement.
{"formula": "Ba2NiPd3Sb4", "space_group": "P-4m2", "property": "band gap", "method": {"name": "HSE06, without phonons or spin–orbit coupling", "program": "dft", "known_error": "In our tests HSE06 closed several narrow gaps, of up to 0.3 eV, and an optical one of 0.75 eV. A zero can also be false where the real crystal has a lower symmetry."}, "values": {"band_gap_eV": 0.0, "band_gap_with_spin_orbit_eV": null}, "structure": {"cell": {"a": 4.725, "c": 10.774}, "sites": [["Ba", "2g", 0, 0.5, 0.2426], ["Ni", "1a", 0, 0, 0], ["Pd", "1b", 0.5, 0.5, 0], ["Pd", "2g", 0, 0.5, 0.6264], ["Sb", "1c", 0.5, 0.5, 0.5], ["Sb", "1d", 0, 0, 0.5], ["Sb", "2g", 0, 0.5, 0.8832]], "relaxed_in": "r²SCAN", "starting_structure": "a calculated one from the Alexandria database"}, "ground_state": {"method": "r²SCAN", "program": "dft", "energy_above_hull_meV_per_atom": 25, "band_gap_eV": 0.0, "band_gap_with_spin_orbit_eV": 0.0, "magnetic_order": "none"}, "notes_on_the_results": {"notes": ["HSE06 with spin–orbit coupling wasn't run, since so plain a metal would have no gap with it either."]}, "run_times": {"this_property": ["HSE06 single point with band energies (10 atoms, 64 k-points, bands at 4 k-points): 45 s on 16 vCPUs (AMD EPYC)."]}}